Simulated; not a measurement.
{"fragment": "CH2NH", "formula": "CH3N", "face": "NiAl(100)", "about": "Part of a network of reactions for the thermal atomic layer deposition of NiAl on itself. The slab was cut from the crystal at rev-vdW-DF2's lattice (a = 2.881 Å), and is 8.6 Å thick, with its lowest 57% of atoms held and Al outermost. In rev-vdW-DF2 its surface energy is 26% above that of the lowest face that was tried, (110), at chemical potentials midway between those of the film's equilibria with its two neighbouring solids. In rev-vdW-DF2's tests of this slab with Cl, CO and an adatom, a finer k-mesh than the energies' moved an energy of adsorption by up to 0.02 eV (1.4%), a wider cell (where the site was the same) by 0.007 eV (0.4%), and more held layers by 0.03 eV (1.9%), where the percentages are of those energies' mean size.", "method": "Plane-wave PAW DFT. rev-vdW-DF2 made the structures and vibrations, from starts that learned potentials proposed, and r²SCAN+rVV10, optB88-vdW and RPBE are single points on those structures. optB88-vdW is close kin to rev-vdW-DF2, so their agreement shows little, and RPBE has no dispersion, so it binds large fragments too weakly. A star marks what is adsorbed. Each fragment is alone in its cell on a clean face, where a film that grows is crowded and rough. Energies are electronic, with no zero-point energy unless they say so. The slab is Al48Ni36, with its lowest 48 atoms held, in a cell of 1.00 nm² by 25 Å, with a dipole correction. Its k-mesh is 2×2 shifted for structures and 3×3 shifted for energies, which are extrapolated from a Gaussian smearing of 0.2 eV. Each energy had a search for lower electronic states. rev-vdW-DF2's also tested for a magnet, and the other methods have spin only where it found one. Free molecules and solids were relaxed in rev-vdW-DF2 too, in cells and meshes of their own, and each method has one cutoff for them and the slab. Atoms count as bonded within 1.22 times the sum of their covalent radii plus 0.1 Å, and hollows of different stacking aren't told apart. Wavenumbers are with the slab held still, so by the reduced mass the stretch of a bond to one of its atoms is too low, by up to about half where that atom is much the lighter.", "search": "The learned potential PET-MAD relaxed 40 starts, which were made by docking it at random sites. It then tried 16 changes to the lowest. Another learned potential relaxed 96 more starts. DFT relaxed 3 of the proposed structures.", "known_errors": ["Against 9 binding energies of H, O and small molecules on Ru, Rh and Ir, derived from measurements, the mean absolute error was 0.33 eV (29% of the mean size) in rev-vdW-DF2, 0.49 (43%) in r²SCAN+rVV10, 0.33 (29%) in optB88-vdW and 0.29 (25%) in RPBE. In rev-vdW-DF2, all of them were too strong. RPBE's error is mostly that of NH₃ and two alkanes, which it binds too weakly or not at all. In rev-vdW-DF2, 7 differences between them of over 0.2 eV (0.61 on average) were 25% off, and 100% had the right sign. So rev-vdW-DF2 missed our pass mark (0.2 eV and 25%, with differences under 50% off and 85% right in sign). Trends between faces are barely tested. No measured case had a halogen, a precursor or a large ligand, or was on Mo or a compound.", "A random 75 early fragments were searched again, about three times as hard and from another seed. In rev-vdW-DF2 that found a state over 0.1 eV lower (3% of a mean formation energy) in 6 of them, by at most 0.8 eV. The larger ones among them had had about 50 to 65 starts on PET-MAD, where later ones have 112."], "adsorption_energy_eV": {"reaction": "CH2NH(g) → CH2NH*", "rev-vdW-DF2": -2.84, "r²SCAN+rVV10": -3.07, "optB88-vdW": -2.89, "RPBE": -2.14, "range": "0.93 eV, 34% of their mean size (0.23 eV without RPBE)", "signs": "agree"}, "formation_energy_eV": {"reaction": "CH4(g) + NH3(g) → CH2NH* + 2 H2(g)", "rev-vdW-DF2": -0.43, "r²SCAN+rVV10": -0.39, "optB88-vdW": -0.55, "RPBE": 0.32, "range": "0.87 eV, 206% of their mean size (0.16 eV without RPBE)", "signs": "differ, but only by RPBE's"}, "desorption": {"about": "Whole, by detailed balance with an ideal gas, assuming that every collision sticks with no barrier, on 15 sites a nm². It may react sooner. The adsorbate's atoms vibrate harmonically on a rigid slab, with imaginary modes and those under 50 cm⁻¹ raised to that, which understates the entropy of what is loosely bound.", "°C": [200, 300, 400], "rev-vdW-DF2_zero_point_change_on_adsorbing_eV": 0.06, "free_energy_of_adsorption_at_10_Pa_eV": {"rev-vdW-DF2": [-1.49, -1.21, -0.94], "r²SCAN+rVV10": [-1.72, -1.45, -1.18], "optB88-vdW": [-1.54, -1.27, -1.0], "RPBE": [-0.79, -0.52, -0.25]}, "log10_rate_constant_per_s": {"rev-vdW-DF2": [-11.7, -6.5, -3.0], "r²SCAN+rVV10": [-14.2, -8.6, -4.7], "optB88-vdW": [-12.3, -7.0, -3.4], "RPBE": [-4.3, -0.4, 2.2], "range": [9.9, 8.2, 6.9], "range_without_RPBE": [2.5, 2.1, 1.7]}}, "in_rev-vdW-DF2": {"bonded": "C to 1 Al; N to 2 Al", "bonds_to_the_slab_Å": {"C1–Al(s)": [2.08], "N4–Al(s)": [1.96, 2.04]}, "own_bonds_Å": {"C1–H2": 1.11, "C1–H3": 1.1, "C1–N4": 1.52, "N4–H5": 1.03}, "bader_charge_e": -1.58, "bader_charges_e": {"C1": -0.36, "H2": -0.02, "H3": -0.0, "N4": -1.54, "H5": 0.34}, "work_function_eV": {"clean": 4.22, "with_it": 3.87}, "largest_move_of_a_slab_atom_Å": 0.26, "wavenumbers_cm-1": "171 254 342 420 516 600 801 877 1060 1139 1226 1406 2885 2936 3312", "poses_and_their_eV_above_it_on_the_structures_mesh": [["C to 1 Al; N to 2 Al", 0.0], ["C to 2 Al; N to 2 Al", 0.21]], "structure_Å": "C1 0.00 0.00 1.84; H2 0.89 0.39 2.37; H3 -0.54 -0.65 2.56; N4 -0.92 1.13 1.44; H5 -1.43 1.50 2.25; Al(s) 0.45 -1.08 0.12; Al(s) -0.36 2.54 0.08; Al(s) -1.99 0.42 -0.04"}, "run_times": ["a search for a fragment's poses with the learned potential PET-MAD (89 atoms): 162 s on 16 vCPUs (AMD EPYC).", "relaxations with a learned potential, and not DFT (89 atoms): 16 s on one shared H100.", "rev-vdW-DF2 relaxation of a slab, 4 runs (84 to 89 atoms): 53 to 211 s each on 16 vCPUs (AMD EPYC, Intel Xeon).", "rev-vdW-DF2 single point on a slab, with a search for lower electronic states, 3 runs (84 to 89 atoms): 25 to 516 s each on 16 vCPUs (AMD EPYC, Intel Xeon).", "r²SCAN+rVV10 single point on a slab, with a search for lower electronic states, 2 runs (84 to 89 atoms): 214 to 257 s each on 16 vCPUs (Intel Xeon).", "optB88-vdW single point on a slab, with a search for lower electronic states, 2 runs (84 to 89 atoms): 37 to 82 s each on 16 vCPUs (AMD EPYC, Intel Xeon).", "RPBE single point on a slab, with a search for lower electronic states, 2 runs (84 to 89 atoms): 36 to 58 s each on 16 vCPUs (AMD EPYC, Intel Xeon).", "rev-vdW-DF2 force constants of an adsorbate by finite differences in the DFT code (89 atoms): 838 s on 16 vCPUs (Intel Xeon)."]}